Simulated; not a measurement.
{"formula": "CuAg6Au5", "space_group": "Immm", "property": "orbital make-up of the electronic states", "method": {"name": "r²SCAN, with Löwdin's projections of the states", "program": "our DFT code", "known_error": "In our tests on 61 crystals, our DFT code and VASP agreed within 0.05 eV on a centre and 1 point on a share nine times in ten, but another choice of orbitals often changes a share by 10 to 60% of itself, and typically moves a centre by 0.1 eV, or by 0.3 for an early metal's d and 0.7 for a metal's p."}, "notes": ["Our DFT code projects the states on free atoms' orbitals, made orthogonal by Löwdin's method, and our own script averages over energy, so counts and shares are approximate.", "A shell's centre is the mean energy of the middle 80% of its filled states, over all its element's atoms, and its marks are the means around their 10% and 90% points. Its count includes its share of the bonds, so a formally empty shell has one too.", "Energies are from the Fermi level, and states are counted down to −12 eV. A shell may have gaps between its marks, so its centre is a mean and needn't be a level. Weight in a distant band can pull a mark far out, and the centre too.", "Densities of states are of both spins, and are converged to about 5%, except beside narrow peaks and in dips. Those at the Fermi level are averaged over about 0.1 eV, so beside a steep edge they take in its tail.", "These states are calculated without spin–orbit coupling, which would split Au 5d."], "caution": "Some of these results are doubtful; see the notes after them.", "structure": {"cell": {"a": 4.041, "b": 8.254, "c": 12.181}, "sites": [["Cu", "2a", 0, 0, 0], ["Ag", "4h", 0, 0.2531, 0.5], ["Ag", "8l", 0, 0.2471, 0.165], ["Au", "2d", 0.5, 0, 0.5], ["Au", "4i", 0, 0, 0.3315], ["Au", "4j", 0.5, 0, 0.1587]], "relaxed_in": "r²SCAN", "starting_structure": "a calculated one from the Alexandria database"}, "values": {"filled_shells": {"Cu 3d": {"electrons_per_atom": 9.8, "centre_eV": -2.35, "lower_mark_eV": -3.9, "upper_mark_eV": -1.9}, "Ag 4d": {"electrons_per_atom": 9.9, "centre_eV": -4.71, "lower_mark_eV": -6.3, "upper_mark_eV": -3.0}, "Au 5d": {"electrons_per_atom": 9.8, "centre_eV": -4.38, "lower_mark_eV": -6.2, "upper_mark_eV": -2.6}}, "states_at_the_fermi_level_per_eV_per_atom": 0.26, "mean_states_per_eV_per_atom_in_ranges_from_the_fermi_level": {"−1.5 to 0 eV": 0.25, "−0.3 to 0 eV": 0.26, "0 to 0.3 eV": 0.26, "0 to 1.5 eV": 0.25}, "shares_at_the_fermi_level_percent": {"Au 5d": 12, "Ag 4d": 8, "Cu 3d": 3, "the rest": 76}, "states_at_the_fermi_level_per_eV_per_atom_of_its_element": {"Cu 3d": 0.1, "Ag 4d": 0.041, "Au 5d": 0.078}}, "ground_state": {"method": "r²SCAN", "program": "our DFT code", "energy_above_hull_meV_per_atom": 25, "magnetic_order": "none"}, "notes_on_the_results": {"notes": ["Within 1.5 eV of the Fermi level the density of states, per eV and atom and averaged over about 0.1 eV, is highest (0.27) at −0.70 eV. Within 1.5 eV of the Fermi level it is lowest (0.22) at −0.40 eV.", "The rest of the states lies in shells that aren't named, such as most elements' outer s, or in no orbital, as between the atoms. At the Fermi level it is so large that the named shells are a poor description. Most metals' empty p shells aren't projected on, so their neighbours' counts and shares take in part of that weight."]}, "run_times": {"this_property": ["Our DFT code, r²SCAN single point with density of states (12 atoms, 10×10×10 k-mesh, 18×18×18 k-mesh for the density of states): 89 s on 16 vCPUs (AMD EPYC)."]}}